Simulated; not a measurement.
{"formula": "Sc2VGaN", "space_group": "P4/mmm", "property": "relaxed structure and formation energy", "method": {"name": "r²SCAN", "program": "dft", "known_error": "On magnetic metals in our tests, it missed measured formation enthalpies by 0.08 eV per atom and volumes by 2% on average. Its competing phases and elements may have used any of our builds. Put on one zero, their energies agreed within 0.13 meV per atom in nine of ten, but about one magnetic run in fifty ended in another state."}, "notes": ["A learned potential took the relaxation's first steps, and DFT finished it. No distortion of lower symmetry was looked for, except any that an order of spins or orbitals brings, so the crystal may be unstable against one.", "The hull is built from a list of measured and predicted phases of these elements, in the same method. Most of those were relaxed by a learned potential and then loosely by DFT, which in a few left the potential's cell as it was.", "In our tests the cohesive energies of 22 transition metals missed by 0.4 eV per atom on average, and a compound carries its elements' errors in proportion.", "The states at the Fermi level are averaged over about 0.1 eV.", "Our list of phases has no other structure of this formula, so none was compared.", "r²SCAN can give a metal moments that are too large, or that the real one lacks, and can choose the wrong order."], "values": {"formation_energy_eV_per_atom": -1.104, "energy_above_hull_meV_per_atom": 72, "cohesive_energy_eV_per_atom": 5.18, "band_gap_eV": 0.0, "states_at_fermi_level_per_eV_per_atom": 0.47, "unenhanced_sommerfeld_coefficient_mJ_per_K2_per_mol_of_atoms": 1.11, "density_g_per_cm3": 4.85, "volume_Å3_per_atom": 15.36, "magnetic_order": "antiferromagnetic", "kind_of_order_is_decided_in_this_method": true, "net_moment_μB_per_formula_unit": 0.0, "dimensions_of_bonding": 3, "is_polar": false, "nearest_neighbours_Å": {"V–N": 2.02, "Sc–N": 2.18, "Sc–Ga": 2.97}, "neighbours": {"Sc": "2 N at 2.18 Å (180° apart), 4 V at 2.97 Å, 4 Ga at 2.97 Å and 4 Sc at 3.08 Å", "V": "2 N at 2.02 Å (180° apart), 8 Sc at 2.97 Å and 4 Ga at 3.08 Å", "Ga": "8 Sc at 2.97 Å and 4 V at 3.08 Å [cuboctahedron]", "N": "2 V at 2.02 Å and 4 Sc at 2.18 Å [NV₂Sc₄ octahedron]"}, "lowest_mixture_of_other_formulas": [{"formula": "Sc3GaN", "space_group": "Pm-3m", "share_of_atoms": 0.333, "formation_energy_eV_per_atom": -1.288, "structure_is_by_analogy": true}, {"formula": "V3Ga", "space_group": "Fm-3m", "share_of_atoms": 0.267, "formation_energy_eV_per_atom": -0.278, "structure_is_from": "our own calculations"}, {"formula": "ScN", "space_group": "Fm-3m", "share_of_atoms": 0.267, "formation_energy_eV_per_atom": -2.18, "structure_is_from": "the Materials Project"}, {"formula": "ScGa", "space_group": "Cmcm", "share_of_atoms": 0.133, "formation_energy_eV_per_atom": -0.683, "structure_is_from": "the Materials Project"}], "energy_above_that_mixture_meV_per_atom": 72}, "structure": {"cell": {"a": 4.358, "c": 4.045}, "sites": [["Sc", "2e", 0, 0.5, 0.5], ["V", "1a", 0, 0, 0], ["Ga", "1c", 0.5, 0.5, 0], ["N", "1b", 0, 0, 0.5]], "relaxed_in": "r²SCAN", "before_relaxation": {"source": "a calculated one from the Alexandria database", "space_group": "P4/mmm", "cell": {"a": 4.437, "c": 3.91}, "sites": [["Sc", "2e", 0, 0.5, 0.5], ["V", "1a", 0, 0, 0], ["Ga", "1c", 0.5, 0.5, 0], ["N", "1b", 0, 0, 0.5]]}}, "notes_on_the_results": {"notes": ["The formation energy is relative to hcp Sc (ferromagnetic in r²SCAN, unlike the real metal; the moments lower that metal by about 40 meV per Sc atom), bcc V, α-Ga and N₂ molecules."]}, "run_times": {"relaxation_and_ground_state": ["The learned potential PET-OMat, first guess at the structure, which DFT may not use (5 atoms): 6 s on 4 vCPUs (Intel Xeon).", "r²SCAN single point, 12 runs: from 7 s (5 atoms, 128 k-points, spin-polarised) to 22 s (10 atoms, 320 k-points, spin-polarised, light settings) on 4 vCPUs (Intel Xeon), summing to 2.9 min.", "r²SCAN single point, 7 runs (spin-polarised): from 9 s (10 atoms, 384 k-points, light settings) to 58 s (20 atoms, 384 k-points) on 16 vCPUs, summing to 2.8 min.", "r²SCAN relaxation (5 atoms, 490 k-points, spin-polarised, 6 steps): 22 s on 4 vCPUs (Intel Xeon).", "r²SCAN relaxation, 6 runs (spin-polarised): from 9 s (5 atoms, 1,134 k-points, 4 steps) to 70 s (20 atoms, 168 k-points, 6 steps) on 16 vCPUs, summing to 2.5 min.", "r²SCAN single point with band energies (10 atoms, 768 k-points, bands at 152 k-points, spin-polarised): 23 s on 16 vCPUs (Intel Xeon).", "Together these used 1.7 vCPU-hours."]}}